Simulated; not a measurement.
{"formula": "Rb2Ti(IO3)6", "space_group": "R-3", "property": "large polarons", "method": {"name": "r²SCAN, by Fröhlich's model and Feynman's solution of it, from the band masses, the Born charges and the vibrations at Γ", "program": "dft", "known_error": "In our tests on six simple semiconductors and halides, the electrons' coupling lay within 20% of the value that follows from measurements in five (listed by Devreese, arXiv:cond-mat/0004497) and was half of it in CuCl (whose measured phonon we took from memory), and holes, edges of d or f bands and compounds of Pb, Bi or Po weren't tested."}, "notes": ["Spin–orbit coupling is left out. Where an edge is made of the levels of I, other than s levels, it can change that carrier's mass severalfold, and the other values change with the mass.", "Masses are in electron masses, at the polar phonons' energy from each band edge, and α is the Fröhlich coupling. The model leaves out short-range forces, which can trap a carrier whatever its α.", "Here k is in the reciprocal vectors of the cell that is given.", "The remaining notes are on the crystal's structure and ground state.", "In a wide-gap oxide of Ti, V, Nb, Ta, Mo or W, the gap in r²SCAN is typically 0 to 15% below the measured edge of absorption, by our tests."], "caution": "Some of these results are doubtful; see the notes after them.", "values": {"electron_frohlich_coupling": 5.97, "electron_polaron_binding_meV": null, "electron_polaron_mass_m_e": null, "hole_frohlich_coupling": 7.74, "hole_polaron_binding_meV": null, "hole_polaron_mass_m_e": null, "mean_longitudinal_polar_phonon_meV": 46}, "structure": {"cell": {"a": 11.476, "c": 11.471}, "sites": [["Rb", "6c", 0, 0, 0.3316], ["Ti", "3a", 0, 0, 0], ["I", "18f", 0.0194, 0.4035, 0.7761], ["O", "18f", 0.0443, 0.5736, 0.3612], ["O", "18f", 0.0569, 0.1542, 0.1037], ["O", "18f", 0.0634, 0.5408, 0.1235]], "relaxed_in": "r²SCAN", "starting_structure": "a measured one from the Crystallography Open Database"}, "ground_state": {"method": "r²SCAN", "program": "dft", "energy_above_hull_meV_per_atom": 0, "magnetic_order": "none"}, "notes_on_the_results": {"notes": ["ε∞ is 4.08 and ε₀ is 17.7, and 1/ε∞ − 1/ε₀, as a mean over directions, is 0.188. The longitudinal polar modes that screen most lie between 13 and 101 meV. One mean stands for them only roughly.", "Electrons, at the zone-boundary point k = (0.5, 0.5, 0): the conductivity mass is 2.7, and α uses ⟨√m⟩² = 2.8. Summed over the polar modes, α is 5.97, and with a mean phonon of 45 meV the length √(ħ/2mω) is 5.4 Å. The polaron is bound by 302 meV, and its mass is 23. The polaron's binding and mass count as no value, since so strongly coupled a carrier may well trap itself and hop, which a large polaron's model doesn't describe.", "Holes, at Γ: the conductivity mass is 4.6, and α uses ⟨√m⟩² = 4.9. Summed over the polar modes, α is 7.74, and with a mean phonon of 46 meV the length √(ħ/2mω) is 4.1 Å. The polaron is bound by 430 meV, and its mass is 270. With the band's anisotropy, the coupling is taken to add to the polaron's mass as α = 8.92 would in a round band. By direction and band, the masses run from about 2.3 to 7.1 or more, so one mass stands for them only roughly. The polaron's binding and mass count as no value, since so strongly coupled a carrier may well trap itself and hop, which a large polaron's model doesn't describe."]}, "run_times": {"this_property": ["r²SCAN DFPT Γ-point phonons, permittivity and Born charges with their ground state (27 atoms, 3×3×3 k-mesh, further k-points of its own for the field's response): 36 s on 16 vCPUs (AMD EPYC).", "r²SCAN single point with band energies, 2 runs (27 atoms, 3×3×3 k-mesh): 15 s (bands at 77 k-points) and 35 s (bands at 189 k-points) on 16 vCPUs (AMD EPYC).", "Together these used 23 vCPU-minutes."]}}